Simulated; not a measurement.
{"formula": "BaLa2MnSe5", "space_group": "I4/mcm", "property": "infrared spectrum", "method": {"name": "r²SCAN+rVV10, from the harmonic vibrations at Γ and the Born charges, with those charges from Berry phases, and with the electronic permittivity in PBEsol+U (U = 3.9 eV on Mn)", "program": "dft", "known_error": "In our tests of r²SCAN on 200 measured infrared and Raman lines of 41 crystals, half of the frequencies were within 1.6% and nine in ten within 7%, soft ones worst, but no intensity was compared with a measurement; none of those tests was on a magnet."}, "notes": ["By symmetry, the optical modes are 3A1g + 2B1g + 4B2g + 6Eg, seen in Raman spectra alone; 5A2u + 8Eu, seen in infrared spectra alone; and 2A1u + 3A2g + 3B1u + B2u, seen in neither.", "Only a few kinds of bond are examined in naming a mode's motion, so it may also stretch others.", "The lines are at their harmonic, transverse frequencies. Stability away from Γ wasn't calculated. Intensities are areas, averaged over directions and for a mole of the formula as it's written. A relative one has the largest as 100, and is null where symmetry forbids the line. Brackets give the direction of the field that is absorbed. Only the main shares of the kinetic energy are given.", "The remaining notes are on the crystal's structure and ground state.", "Without a U, the gap in r²SCAN+rVV10 of a compound with moments on an open d shell can be several times too narrow.", "r²SCAN+rVV10 can choose the wrong magnetic order, or give one to a crystal that really has none."], "caution": "Some of these results are doubtful; see the notes after them.", "values": {"infrared_active_lines": 13, "strongest_line_cm-1": 129, "its_intensity_km_per_mol": 443, "total_intensity_km_per_mol": 2527, "highest_polar_longitudinal_frequency_cm-1": 295, "lines": [{"frequency_cm-1": 54, "symmetry": "A1u", "relative_intensity": null, "raman_active": false, "kinetic_energy": "Se 100%"}, {"frequency_cm-1": 55, "symmetry": "A2g", "relative_intensity": null, "raman_active": false, "kinetic_energy": "Ba 93%"}, {"frequency_cm-1": 59, "symmetry": "Eg", "relative_intensity": null, "raman_active": true, "kinetic_energy": "La 56%, Se 24%, Mn 18%"}, {"frequency_cm-1": 61, "symmetry": "A2u (∥ c)", "relative_intensity": 27, "raman_active": false, "kinetic_energy": "Ba 78%, Se 18%"}, {"frequency_cm-1": 66, "symmetry": "Eg", "relative_intensity": null, "raman_active": true, "kinetic_energy": "Ba 90%"}, {"frequency_cm-1": 69, "symmetry": "B1g", "relative_intensity": null, "raman_active": true, "kinetic_energy": "La 87%"}, {"frequency_cm-1": 70, "symmetry": "Eu (⊥ c)", "relative_intensity": 1, "raman_active": false, "kinetic_energy": "Ba 75%, La 18%"}, {"frequency_cm-1": 74, "symmetry": "Eu (⊥ c)", "relative_intensity": 3, "raman_active": false, "kinetic_energy": "Se 74%, La 23%", "motion": "turns MnSe₄ groups"}, {"frequency_cm-1": 75, "symmetry": "B2u", "relative_intensity": null, "raman_active": false, "kinetic_energy": "Se 100%", "motion": "turns MnSe₄ groups"}, {"frequency_cm-1": 79, "symmetry": "Eg", "relative_intensity": null, "raman_active": true, "kinetic_energy": "Se 93%", "motion": "turns MnSe₄ groups"}, {"frequency_cm-1": 80, "symmetry": "B1u", "relative_intensity": null, "raman_active": false, "kinetic_energy": "La 77%, Se 23%"}, {"frequency_cm-1": 86, "symmetry": "A2u (∥ c)", "relative_intensity": 9, "raman_active": false, "kinetic_energy": "Se 96%"}, {"frequency_cm-1": 87, "symmetry": "Eu (⊥ c)", "relative_intensity": 87, "raman_active": false, "kinetic_energy": "Se 65%, La 18%", "motion": "bends MnSe₄ groups"}, {"frequency_cm-1": 91, "symmetry": "A2g", "relative_intensity": null, "raman_active": false, "kinetic_energy": "Se 96%", "motion": "turns MnSe₄ groups"}, {"frequency_cm-1": 94, "symmetry": "B1g", "relative_intensity": null, "raman_active": true, "kinetic_energy": "Se 87%", "motion": "bends MnSe₄ groups"}, {"frequency_cm-1": 96, "symmetry": "Eu (⊥ c)", "relative_intensity": 88, "raman_active": false, "kinetic_energy": "La 51%, Se 42%", "motion": "stretches La–Se"}, {"frequency_cm-1": 98, "symmetry": "B1u", "relative_intensity": null, "raman_active": false, "kinetic_energy": "Se 79%, La 21%", "motion": "bends MnSe₄ groups"}, {"frequency_cm-1": 100, "symmetry": "Eg", "relative_intensity": null, "raman_active": true, "kinetic_energy": "Se 96%", "motion": "shifts MnSe₄ groups"}, {"frequency_cm-1": 101, "symmetry": "B2g", "relative_intensity": null, "raman_active": true, "kinetic_energy": "Se 55%, La 24%, Mn 21%", "motion": "shifts MnSe₄ groups"}, {"frequency_cm-1": 105, "symmetry": "A2u (∥ c)", "relative_intensity": 52, "raman_active": false, "kinetic_energy": "Se 69%, La 19%"}, {"frequency_cm-1": 119, "symmetry": "A1g", "relative_intensity": null, "raman_active": true, "kinetic_energy": "La 84%, Se 16%"}, {"frequency_cm-1": 119, "symmetry": "A2g", "relative_intensity": null, "raman_active": false, "kinetic_energy": "La 89%", "motion": "stretches La–Se"}, {"frequency_cm-1": 126, "symmetry": "A1g", "relative_intensity": null, "raman_active": true, "kinetic_energy": "Se 90%", "motion": "bends MnSe₄ groups"}, {"frequency_cm-1": 126, "symmetry": "A1u", "relative_intensity": null, "raman_active": false, "kinetic_energy": "Se 100%", "motion": "bends MnSe₄ groups"}, {"frequency_cm-1": 126, "symmetry": "B2g", "relative_intensity": null, "raman_active": true, "kinetic_energy": "Se 83%", "motion": "bends MnSe₄ groups"}, {"frequency_cm-1": 129, "symmetry": "Eu (⊥ c)", "relative_intensity": 100, "raman_active": false, "kinetic_energy": "Se 63%, La 28%", "motion": "stretches La–Se"}, {"frequency_cm-1": 136, "symmetry": "Eg", "relative_intensity": null, "raman_active": true, "kinetic_energy": "La 36%, Se 30%, Mn 29%", "motion": "stretches La–Se"}, {"frequency_cm-1": 142, "symmetry": "Eu (⊥ c)", "relative_intensity": 10, "raman_active": false, "kinetic_energy": "Se 56%, La 24%, Mn 19%", "motion": "stretches La–Se"}, {"frequency_cm-1": 154, "symmetry": "Eu (⊥ c)", "relative_intensity": 10, "raman_active": false, "kinetic_energy": "Se 88%", "motion": "stretches La–Se"}, {"frequency_cm-1": 165, "symmetry": "A2u (∥ c)", "relative_intensity": 29, "raman_active": false, "kinetic_energy": "La 47%, Se 32%, Mn 20%", "motion": "stretches La–Se"}, {"frequency_cm-1": 179, "symmetry": "B2g", "relative_intensity": null, "raman_active": true, "kinetic_energy": "La 66%, Se 17%, Mn 17%", "motion": "stretches La–Se"}, {"frequency_cm-1": 220, "symmetry": "B1u", "relative_intensity": null, "raman_active": false, "kinetic_energy": "Se 98%", "motion": "stretches Mn–Se symmetrically"}, {"frequency_cm-1": 227, "symmetry": "A1g", "relative_intensity": null, "raman_active": true, "kinetic_energy": "Se 95%", "motion": "stretches Mn–Se symmetrically"}, {"frequency_cm-1": 242, "symmetry": "Eg", "relative_intensity": null, "raman_active": true, "kinetic_energy": "Se 54%, Mn 46%", "motion": "stretches Mn–Se antisymmetrically"}, {"frequency_cm-1": 251, "symmetry": "Eu (⊥ c)", "relative_intensity": 76, "raman_active": false, "kinetic_energy": "Se 60%, Mn 39%", "motion": "stretches Mn–Se antisymmetrically"}, {"frequency_cm-1": 276, "symmetry": "A2u (∥ c)", "relative_intensity": 79, "raman_active": false, "kinetic_energy": "Mn 60%, Se 40%", "motion": "stretches Mn–Se antisymmetrically"}, {"frequency_cm-1": 279, "symmetry": "B2g", "relative_intensity": null, "raman_active": true, "kinetic_energy": "Mn 55%, Se 45%", "motion": "stretches Mn–Se antisymmetrically"}]}, "structure": {"cell": {"a": 8.274, "c": 14.383}, "sites": [["Ba", "4a", 0, 0, 0.25], ["La", "8h", 0.1591, 0.6591, 0], ["Mn", "4b", 0, 0.5, 0.25], ["Se", "4c", 0, 0, 0], ["Se", "16l", 0.1545, 0.6545, 0.3642]], "relaxed_in": "r²SCAN+rVV10", "starting_structure": "a guess, made by putting other elements into another crystal's structure, and relaxing or resizing it with learned potentials"}, "ground_state": {"method": "r²SCAN+rVV10", "program": "dft", "energy_above_hull_meV_per_atom": 0, "magnetic_order": "antiferromagnetic"}, "notes_on_the_results": {"notes": ["HSE06 gave no electronic permittivity. The response to a field didn't converge with the k-points of our usual mesh, and no finer one was run. So PBEsol stood in for HSE06, with a U of 3.9 eV on Mn. In our tests PBEsol+U's value was 8 to 34% above HSE06's in seven magnets, and 81% in one with a narrow gap, so it doesn't compare well with another crystal's in HSE06.", "The second strongest line, at 96 cm⁻¹, is 88% as strong as the strongest, so a small error could make them change places.", "The Born charges, as means over directions and each element's atoms, are 2.89 for Ba, 4.21 for La, 1.93 for Mn and −2.65 for Se. A line's dipole needn't follow from the mean Born charges, since their principal values run from 1.41 to 2.98 for Mn and from −3.44 to −1.86 for Se."]}, "run_times": {"this_property": ["r²SCAN+rVV10 finite-difference Γ-point phonons with their ground state (18 atoms, 75 k-points, spin-polarised): 15 min on 16 vCPUs (Intel Xeon).", "r²SCAN+rVV10 single point with Berry-phase polarisation, 14 runs (18 atoms, 5×5×5 k-mesh, spin-polarised): 35 s to 2.7 min each on 16 vCPUs, summing to 22 min.", "HSE06 single point (18 atoms, 16 k-points, spin-polarised): 49 s on 16 vCPUs (AMD EPYC).", "HSE06 DFPT permittivity and Born charges with their ground state (18 atoms, 16 k-points, spin-polarised): 48 min on 32 vCPUs (Intel Xeon).", "PBEsol+U single point, 2 runs (18 atoms, spin-polarised): 22 s (3×3×3 k-mesh) and 49 s (75 k-points) on 4 vCPUs.", "PBEsol+U single point with band energies, 2 runs (18 atoms, 75 k-points, spin-polarised): 31 s (bands at 11 k-points) and 53 s (bands at 38 k-points) on 16 vCPUs (Intel Xeon).", "PBEsol+U DFPT permittivity and Born charges with their ground state (18 atoms, 75 k-points, further k-points of its own for the field's response, spin-polarised): 72 s on 16 vCPUs (AMD EPYC).", "Together these used 36 vCPU-hours."]}}